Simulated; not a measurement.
{"material": "amorphous Ge₀.₇Zr₀.₃O₂ on monolayer WS₂", "family": "amorphous insulators on monolayer channels", "design": {"channel": "WS2", "host": "Ge", "guest": "Zr", "share": 0.3, "nitrogen": 0}, "what": "one cell of amorphous Ge₀.₇Zr₀.₃O₂", "formula": "Zr11Ge26O74", "method": "Quenched from the melt with the learned potential PET-MAD, which also gave the vibrations, and relaxed with its cell in r²SCAN (our DFT code). The gap with vibrations is from one snapshot, so its difference from the gap at rest is noisy. A gap is at Γ. It passes over one filled level for every 20 anions, and up to as many empty ones that are spread over fewer than ten atoms. The optical permittivity is from r²SCAN in VASP.", "check_against_measurements": {"summary": "This method failed its check, against 20 barriers for holes by photoemission on MoS₂ and WS₂ of one or more layers. A change of insulator was 1.31 eV off (root mean square), where 0.5 was allowed and predicting no change gives 1.28. The values were 1.0 eV off, and the worst, one each of TiO₂ and ZnO, 2.5 eV. Three changes of channel on silica were 0.95 eV off, against 0.57. Six conduction edges by internal photoemission were from 0.4 eV too low to 1.4 eV too high. These figures are from before hydrogen was tethered to the anions in the melt. The channel's gap, which the barrier for electrons subtracts, is unchecked, as are the density, the permittivity and the bonds.", "properties": {}}, "caveats": ["By our own rule, a cell is partly crystallised if its cations' strongest Bragg peak is over half a perfect crystal's. Glassy ones have 0.15 to 0.4 of it, and some lie between.", "The hybrid's gaps of these glasses can miss those of real films by about 2 eV either way. Silica's is 9.9 eV against a measured 8.9 (Afanas'ev and Stesmans, 2000)."], "quench_ps": 14.1, "partly_crystallised": false, "density_g_cm3": 3.687, "optical_permittivity_zz": 2.789, "gap_ev": {"r2scan": 4.078, "hse06": 5.222, "dielectric_dependent_pbe0": 7.091, "dielectric_dependent_pbe0_with_vibrations": 6.419}, "cations": {"Ge": {"anions_around": 4.0, "median_bond_angstrom": 1.75}, "Zr": {"anions_around": 5.636, "median_bond_angstrom": 2.037}}, "largest_force_left_ev_angstrom": 0.064, "structure_from_learned_potential": {"lattice_angstrom": [[12.438, 0.0, 0.0], [0.0, 12.438, 0.0], [0.0, 0.0, 12.438]], "sites_fractional": [["Ge", 0.455, 0.9238, 0.8177], ["O", 0.2494, 0.503, 0.3871], ["Zr", 0.8479, 0.9693, 0.0231], ["O", 0.2209, 0.859, 0.9926], ["O", 0.454, 0.5673, 0.8054], ["Ge", 0.8854, 0.6099, 0.7487], ["Ge", 0.0504, 0.1447, 0.9833], ["O", 0.6341, 0.2661, 0.9641], ["O", 0.8425, 0.2908, 0.4069], ["O", 0.4539, 0.2455, 0.807], ["O", 0.5318, 0.9276, 0.7016], ["Ge", 0.3055, 0.9987, 0.6514], ["Zr", 0.7323, 0.1307, 0.1958], ["O", 0.843, 0.63, 0.4812], ["O", 0.206, 0.8322, 0.4218], ["O", 0.9855, 0.8965, 0.9786], ["O", 0.4763, 0.7862, 0.468], ["O", 0.3443, 0.0071, 0.7896], ["O", 0.9856, 0.921, 0.4947], ["Ge", 0.3671, 0.5293, 0.3125], ["O", 0.1271, 0.7626, 0.6102], ["O", 0.4504, 0.3826, 0.9841], ["Ge", 0.8106, 0.4737, 0.9401], ["Ge", 0.8229, 0.8758, 0.7343], ["O", 0.8912, 0.0128, 0.1721], ["O", 0.7508, 0.8875, 0.6137], ["O", 0.6018, 0.3993, 0.7785], ["O", 0.0221, 0.177, 0.3141], ["O", 0.7557, 0.5708, 0.7072], ["O", 0.6444, 0.6598, 0.4013], ["Ge", 0.536, 0.3251, 0.8886], ["Zr", 0.6999, 0.5982, 0.5419], ["O", 0.828, 0.3468, 0.8825], ["O", 0.7318, 0.8561, 0.0448], ["O", 0.9032, 0.5651, 0.8804], ["Ge", 0.5111, 0.4023, 0.4924], ["Ge", 0.0717, 0.8671, 0.388], ["O", 0.794, 0.0798, 0.3524], ["Zr", 0.8177, 0.9983, 0.4763], ["O", 0.0852, 0.9651, 0.2899], ["O", 0.5639, 0.4725, 0.1711], ["O", 0.3746, 0.3987, 0.5604], ["Zr", 0.0616, 0.9018, 0.6516], ["Ge", 0.8674, 0.2662, 0.5413], ["O", 0.1014, 0.2709, 0.9677], ["O", 0.6279, 0.2491, 0.1981], ["Ge", 0.3478, 0.5617, 0.8955], ["Ge", 0.1111, 0.9265, 0.9314], ["Ge", 0.6535, 0.9065, 0.3152], ["Zr", 0.7664, 0.2033, 0.9022], ["O", 0.6258, 0.741, 0.861], ["Ge", 0.9264, 0.2809, 0.2945], ["O", 0.6123, 0.6999, 0.6357], ["O", 0.4642, 0.5174, 0.4152], ["Zr", 0.1713, 0.3366, 0.8414], ["Ge", 0.2499, 0.7691, 0.542], ["Ge", 0.6174, 0.3722, 0.2586], ["O", 0.6837, 0.5323, 0.9246], ["Ge", 0.4473, 0.4714, 0.0936], ["O", 0.5421, 0.2827, 0.5924], ["O", 0.4098, 0.6601, 0.2799], ["O", 0.9722, 0.5619, 0.6503], ["O", 0.9338, 0.9593, 0.7255], ["O", 0.0444, 0.394, 0.7732], ["O", 0.1443, 0.8549, 0.8064], ["O", 0.3521, 0.4491, 0.1978], ["O", 0.96, 0.4153, 0.2635], ["O", 0.7377, 0.4379, 0.2884], ["O", 0.8588, 0.2338, 0.1829], ["O", 0.5693, 0.807, 0.2646], ["O", 0.641, 0.9487, 0.4543], ["O", 0.1291, 0.0609, 0.8988], ["O", 0.7596, 0.9242, 0.8519], ["Zr", 0.5793, 0.8476, 0.5759], ["O", 0.3121, 0.642, 0.553], ["O", 0.7379, 0.0924, 0.0311], ["Zr", 0.3845, 0.2475, 0.6649], ["O", 0.7738, 0.3439, 0.6145], ["O", 0.4017, 0.5865, 0.0252], ["O", 0.637, 0.0047, 0.2229], ["O", 0.5508, 0.3303, 0.3776], ["O", 0.3344, 0.8652, 0.6084], ["O", 0.6935, 0.1939, 0.7576], ["O", 0.1681, 0.0145, 0.6345], ["O", 0.0866, 0.0934, 0.1092], ["O", 0.0044, 0.7558, 0.3415], ["O", 0.2392, 0.651, 0.8738], ["O", 0.273, 0.4459, 0.8812], ["O", 0.856, 0.1282, 0.5648], ["Ge", 0.2569, 0.7876, 0.875], ["Ge", 0.0378, 0.4382, 0.6422], ["O", 0.7871, 0.8576, 0.3454], ["O", 0.917, 0.119, 0.9439], ["O", 0.1703, 0.4667, 0.6038], ["O", 0.5407, 0.9428, 0.9276], ["Ge", 0.654, 0.8571, 0.9305], ["O", 0.8404, 0.4461, 0.0725], ["Ge", 0.2768, 0.5066, 0.5255], ["Ge", 0.8463, 0.4796, 0.2068], ["Zr", 0.611, 0.5961, 0.7973], ["Ge", 0.0131, 0.0662, 0.2257], ["O", 0.2402, 0.2583, 0.7234], ["O", 0.8936, 0.7516, 0.7421], ["O", 0.3736, 0.1055, 0.5932], ["O", 0.8512, 0.6175, 0.2199], ["Ge", 0.5184, 0.7128, 0.3559], ["O", 0.3907, 0.7992, 0.8374], ["O", 0.6082, 0.4722, 0.5649], ["Zr", 0.8538, 0.7089, 0.3467], ["Ge", 0.6554, 0.3057, 0.68], ["O", 0.991, 0.3332, 0.5623]]}, "structure_after_r2scan": {"lattice_angstrom": [[12.873, -0.09, -0.671], [-0.09, 11.886, 0.014], [-0.671, 0.014, 12.033]], "sites_fractional": [["Ge", 0.4611, 0.9228, 0.8209], ["O", 0.2426, 0.4717, 0.3646], ["Zr", 0.8706, 0.9519, 0.0506], ["O", 0.2293, 0.8254, 0.0205], ["O", 0.4675, 0.5663, 0.794], ["Ge", 0.8893, 0.6112, 0.7288], ["Ge", 0.0587, 0.1508, 0.0074], ["O", 0.6557, 0.2408, 0.9751], ["O", 0.8516, 0.3324, 0.4261], ["O", 0.4636, 0.2375, 0.8108], ["O", 0.519, 0.9199, 0.6971], ["Ge", 0.2945, 0.9896, 0.6475], ["Zr", 0.71, 0.1541, 0.1838], ["O", 0.8211, 0.6479, 0.4502], ["O", 0.1657, 0.7979, 0.4259], ["O", 0.9988, 0.8754, 0.0025], ["O", 0.4654, 0.8011, 0.4636], ["O", 0.3527, 0.0098, 0.7883], ["O", 0.9693, 0.9224, 0.5007], ["Ge", 0.3589, 0.4845, 0.3053], ["O", 0.1086, 0.75, 0.6301], ["O", 0.5062, 0.3831, 0.0069], ["Ge", 0.8269, 0.4622, 0.9135], ["Ge", 0.8304, 0.89, 0.7379], ["O", 0.9245, 0.0065, 0.198], ["O", 0.7497, 0.9064, 0.6136], ["O", 0.6123, 0.3831, 0.7843], ["O", 0.0088, 0.1931, 0.3571], ["O", 0.7619, 0.567, 0.6843], ["O", 0.6133, 0.6634, 0.3852], ["Ge", 0.5545, 0.3123, 0.8993], ["Zr", 0.6959, 0.5917, 0.5144], ["O", 0.8252, 0.3241, 0.8613], ["O", 0.7493, 0.8378, 0.0514], ["O", 0.9233, 0.5467, 0.8573], ["Ge", 0.5362, 0.3985, 0.4972], ["Ge", 0.0511, 0.8744, 0.3957], ["O", 0.7771, 0.0906, 0.3355], ["Zr", 0.8038, 0.996, 0.4614], ["O", 0.106, 0.9908, 0.3331], ["O", 0.5535, 0.5127, 0.2033], ["O", 0.3288, 0.3872, 0.582], ["Zr", 0.052, 0.8979, 0.6673], ["Ge", 0.8524, 0.2706, 0.5573], ["O", 0.0953, 0.2751, 0.9505], ["O", 0.6285, 0.287, 0.2295], ["Ge", 0.3689, 0.5628, 0.8798], ["Ge", 0.1206, 0.9065, 0.9663], ["Ge", 0.621, 0.9166, 0.289], ["Zr", 0.7772, 0.1735, 0.9043], ["O", 0.634, 0.7415, 0.8403], ["Ge", 0.9208, 0.2992, 0.313], ["O", 0.6286, 0.7068, 0.6168], ["O", 0.4409, 0.39, 0.3864], ["Zr", 0.1917, 0.3371, 0.8468], ["Ge", 0.2178, 0.7477, 0.5565], ["Ge", 0.6485, 0.4238, 0.2694], ["O", 0.712, 0.5372, 0.9016], ["Ge", 0.4568, 0.479, 0.095], ["O", 0.5376, 0.2746, 0.5828], ["O", 0.3912, 0.628, 0.3069], ["O", 0.96, 0.5624, 0.6244], ["O", 0.9405, 0.975, 0.7412], ["O", 0.1182, 0.4485, 0.7539], ["O", 0.1487, 0.859, 0.8275], ["O", 0.3519, 0.4337, 0.1683], ["O", 0.9712, 0.4286, 0.2699], ["O", 0.7628, 0.4993, 0.2509], ["O", 0.8425, 0.2504, 0.1973], ["O", 0.5198, 0.8209, 0.2461], ["O", 0.6354, 0.9534, 0.436], ["O", 0.1459, 0.05, 0.9657], ["O", 0.7742, 0.93, 0.8597], ["Zr", 0.5819, 0.8578, 0.5711], ["O", 0.2753, 0.6161, 0.5563], ["O", 0.7582, 0.0743, 0.0431], ["Zr", 0.368, 0.2444, 0.667], ["O", 0.7456, 0.3369, 0.6097], ["O", 0.422, 0.5987, 0.0172], ["O", 0.6056, 0.029, 0.2013], ["O", 0.6464, 0.4332, 0.4188], ["O", 0.3128, 0.8458, 0.6169], ["O", 0.6871, 0.1575, 0.7552], ["O", 0.1597, 0.0044, 0.6353], ["O", 0.0858, 0.1594, 0.1526], ["O", 0.9615, 0.7916, 0.3172], ["O", 0.2546, 0.643, 0.8494], ["O", 0.3168, 0.4277, 0.8933], ["O", 0.8358, 0.1263, 0.5615], ["Ge", 0.2651, 0.7829, 0.8891], ["Ge", 0.0363, 0.4427, 0.6316], ["O", 0.7486, 0.857, 0.3055], ["O", 0.9298, 0.1045, 0.9639], ["O", 0.1088, 0.443, 0.5178], ["O", 0.5654, 0.9468, 0.9254], ["Ge", 0.6703, 0.8526, 0.9264], ["O", 0.8727, 0.4295, 0.0505], ["Ge", 0.2397, 0.4785, 0.51], ["Ge", 0.8778, 0.4962, 0.1769], ["Zr", 0.6167, 0.5882, 0.7656], ["Ge", 0.0286, 0.0898, 0.2582], ["O", 0.2405, 0.2345, 0.7396], ["O", 0.9008, 0.7603, 0.7338], ["O", 0.3507, 0.101, 0.5807], ["O", 0.8861, 0.6399, 0.1701], ["Ge", 0.4912, 0.7229, 0.3484], ["O", 0.3959, 0.8046, 0.8701], ["O", 0.5667, 0.507, 0.5902], ["Zr", 0.8282, 0.7118, 0.3013], ["Ge", 0.6509, 0.2816, 0.6879], ["O", 0.9664, 0.3152, 0.6375]]}, "run_times": ["r²SCAN and HSE06 on the channel in our DFT code, 2 runs (3 to 12 atoms): 22 to 28 s each on 16 vCPUs (AMD EPYC, Intel Xeon).", "melt, quench and vibrations of the glass with PET-MAD, 6 runs (111 atoms): 2,036 to 2,471 s each on 4 vCPUs (AMD EPYC).", "r²SCAN relaxation of the glass in our DFT code, 6 runs (111 atoms): 193 to 718 s each on 16 vCPUs (AMD EPYC, Intel Xeon).", "levels of the glass in our DFT code, once with HSE06 and twice with dielectric-dependent PBE0, 6 runs (111 atoms): 294 to 1,999 s each on 16 vCPUs (AMD EPYC, Intel Xeon).", "melt and quench of the film with PET-MAD, 16 runs (132 atoms): 1,070 to 3,386 s each on 4 vCPUs (AMD EPYC, Intel Xeon).", "relaxation of the sheet on the film with PET-MAD and D3, 16 runs (168 atoms): 428 to 633 s each on 4 vCPUs (AMD EPYC).", "r²SCAN+rVV10 relaxation of the stack in our DFT code, 16 runs (168 atoms): 68 to 297 s each on 16 vCPUs (AMD EPYC, Intel Xeon)."]}